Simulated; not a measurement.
{"formula": "Li2PaCoH8", "space_group": "P2/m", "property": "plasma frequency and Fermi velocity", "method": {"name": "r²SCAN", "program": "The DFT code and BoltzTraP2 26.3.1", "known_error": "In our tests on 28 metals, its plasma frequencies missed the measured ones by 13% in the median and were mostly too high, most of all in the magnets Fe and FeSn, at 1.7 and 2.6 times the measured."}, "notes": ["BoltzTraP2 interpolated the bands from 578 irreducible k-points. The sums over the Fermi surface are at 300 K, without spin–orbit coupling. The plasma frequency is Drude's, unscreened. All electrons are taken to have one mean free path λ, which isn't calculated. Correlations that make electrons heavier are left out.", "In reality an actinide's 5f bands are much changed by spin–orbit coupling and by correlation, which are left out, so these figures are only a rough guide wherever those bands reach the Fermi level.", "These are the figures of the magnetic order that is given, and can change much with that order.", "The remaining notes are on the crystal's structure and ground state.", "Few compounds of Pa have been made, so a missing competing phase is likelier than usual.", "A partly filled 5f shell has several states in r²SCAN, and a calculation can end in one that is up to 0.1 eV per atom above the lowest, with another gap and another ranking of the magnetic orders. In our tests, r²SCAN's volumes for metals with moments on uranium, plutonium or americium ran from 6% too small to 15% too large.", "The ground state's moments on protactinium are the spins alone, without the orbital moments that spin–orbit coupling brings. The real moments on protactinium, and their order, may be quite different, and in many such metals they vanish.", "DFT can miss strong correlation in the 5f bands of protactinium, so the real states at the Fermi level may be quite different.", "r²SCAN can give a metal moments that are too large, or that the real one lacks, and can choose the wrong order."], "caution": "The crystal's structure or ground state is in some doubt; see the notes after the results.", "structure": {"cell": {"a": 4.413, "b": 4.289, "c": 5.225, "beta": 104.34}, "sites": [["Li", "2m", 0.434, 0, 0.72], ["Pa", "1b", 0, 0.5, 0], ["Co", "1h", 0.5, 0.5, 0.5], ["H", "2m", 0.2061, 0, 0.9604], ["H", "2n", 0.4391, 0.5, 0.7916], ["H", "4o", 0.2435, 0.2522, 0.3991]], "relaxed_in": "r²SCAN", "starting_structure": "a calculated one from the Alexandria database"}, "values": {"plasma_frequency_eV": 1.57, "rms_fermi_velocity_1e5_m_per_s": 2.0, "resistivity_times_mean_free_path_1e-16_ohm_m2": 46.2, "lowest_plasma_frequency_eV": 1.15, "highest_plasma_frequency_eV": 2.16, "resistivity_times_mean_free_path_along_best_axis_1e-16_ohm_m2": 28.6, "resistivity_times_mean_free_path_along_worst_axis_1e-16_ohm_m2": 75.9, "spin_polarisation_of_current_percent": 84}, "ground_state": {"method": "r²SCAN", "program": "dft", "energy_above_hull_meV_per_atom": 64, "magnetic_order": "ferromagnetic", "kind_of_order_is_decided_in_this_method": false}, "notes_on_the_results": {"notes": ["The plasma frequency is 2.16 eV at 14° from the normal to the ab plane, 1.18 along b and 1.15 at 14° from a, with a root mean square of 1.57.", "The resistivity times λ is 28.6 × 10⁻¹⁶ Ω m² at 15° from the normal to the ab plane, 59.6 along b and 75.9 at 15° from a, with a harmonic mean of 46.2.", "The mean plasma frequency is 1.51 eV for the majority spin and 0.44 eV for the minority spin, which add in squares. In these sums the two spins have 0.17 and 0.02 states per eV and atom, with root-mean-square velocities of 2.02 and 1.74 × 10⁵ m/s. With one relaxation time, the current's spin polarisation is 84%, in favour of the majority spin.", "The remaining notes are on the crystal's structure and ground state.", "The magnetic order is undecided, since the lowest states are too close to rank with confidence.", "Spin–orbit coupling takes the ground state's density of states at the Fermi level from 0.18 to 0.24 per eV per atom."]}, "run_times": {"this_property": ["r²SCAN single point with band energies, 3 runs (12 atoms, 960 k-points, spin-polarised): from 11 s (bands at 220 k-points) to 12 s (bands at 578 k-points) on 16 vCPUs (AMD EPYC), summing to 34 s.", "BoltzTraP2, band interpolation and Boltzmann transport, 2 runs (12 atoms, 7 bands): 3 s (220 irreducible k-points) and 4 s (578 irreducible k-points) on 4 vCPUs (AMD EPYC).", "Together these used 9.5 vCPU-minutes."]}}